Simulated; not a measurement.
{"formula": "C6H6N4S4", "space_group": "C2/c", "property": "refractive index and optical absorption", "method": {"name": "r²SCAN+rVV10 by independent particles, moved to HSE06's gap, without excitons, local fields, phonons or spin–orbit coupling", "program": "dft", "known_error": "In our tests on three crystals of molecules or rare-gas atoms the refractive index was 6 to 9% too high, partly because their relaxed cells are denser than the measured ones."}, "notes": ["Local fields, which are strong in a molecule or a molecular ion, would lower the index most along its bonds, and can halve the birefringence.", "The onsets rest on HSE06's gap, which is too narrow in such crystals, and leave out excitons, which lower a real edge and so take back much of that error, or reverse it. In our two tests, that gap lay 0.3 and 0.4 eV above the measured edge of absorption.", "Coordinates of k are in the reciprocal axes of the conventional cell.", "The remaining notes are on the crystal's structure and ground state.", "In a crystal of molecules, the gap in r²SCAN+rVV10 was typically 35 to 45% narrower than by G₀W₀ in our tests."], "values": {"refractive_index_at_long_wavelengths": 1.91, "electronic_permittivity": 3.65, "refractive_index_at_589_nm": 1.96, "refractive_index_at_589_nm_by_polarisation": {"at 40° from c": 1.78, "along b": 1.95, "at 30° from a": 2.13}, "birefringence_at_long_wavelengths": 0.317, "birefringence_at_589_nm": 0.344, "abbe_number": 25, "onset_of_direct_absorption_at_1_per_μm_eV": 4.42, "onset_above_band_gap_eV": 0.04, "onset_of_direct_absorption_at_10_per_μm_eV": 4.54, "direct_absorption_at_589_nm_per_μm": 0, "efficiency_of_an_ideal_solar_cell_0.5_μm_thick_by_direct_absorption_percent": 0.0}, "structure": {"cell": {"a": 8.252, "b": 6.908, "c": 17.626, "beta": 100.32}, "sites": [["C", "8f", 0.0265, 0.2084, 0.0431], ["C", "8f", 0.0713, 0.3903, 0.086], ["C", "8f", 0.1017, 0.3291, 0.6653], ["H", "8f", 0.0262, 0.0878, 0.0831], ["H", "8f", 0.0971, 0.2156, 0.4913], ["H", "8f", 0.1159, 0.1797, 0.0058], ["N", "8f", 0.208, 0.484, 0.0847], ["N", "8f", 0.2268, 0.3555, 0.6305], ["S", "8f", 0.0511, 0.4989, 0.3552], ["S", "8f", 0.1127, 0.1429, 0.7343]], "relaxed_in": "r²SCAN+rVV10", "starting_structure": "a measured one from the Crystallography Open Database"}, "ground_state": {"method": "r²SCAN+rVV10", "program": "dft", "energy_above_hull_meV_per_atom": 284, "magnetic_order": "none"}, "notes_on_the_results": {"notes": ["Every transition is moved up by 0.90 eV, which makes the least direct gap 4.42 eV, as in HSE06. The band gap in HSE06 is 4.39 eV, and without phonons nothing is absorbed between the two.", "The transition across r²SCAN+rVV10's least direct gap, at the zone-boundary point k = (1, 0, 0), is weak: its Kane energy 2|p|²/m is 0.33 eV, as a mean over polarisations. The first transition at that point whose mean Kane energy is 1 eV or more lies 0.93 eV higher.", "Some polarisation reaches 1 per μm at 4.42 eV, and at 4.52 eV all of them do, a spread of 0.10 eV. The first polarisation lies at 16° from c and the last nearly perpendicular to the bc plane, 82° apart.", "Up to 11 eV, the mean ε₂, smoothed by 0.1 eV, has 5 peaks, of which the lowest in energy and the most prominent are 2.9 at 5.2 eV, 5.3 at 6.9 eV, 4.3 at 7.7 eV and 4.5 at 9.9 eV.", "The remaining notes are on the crystal's structure and ground state.", "Its volume ends 8% smaller than in the measured structure from which it began. The calculation leaves out thermal and zero-point expansion."]}, "run_times": {"this_property": ["HSE06 single point with band energies (40 atoms, 15 k-points, bands at 7 k-points): 27 s on 16 vCPUs (AMD EPYC).", "r²SCAN+rVV10 single point with independent-particle optics (40 atoms, 36 k-points, 185 bands, k·p interpolation between the k-points): 28 s on 16 vCPUs (AMD EPYC).", "r²SCAN+rVV10 single point with independent-particle optics (40 atoms, 36 k-points, 1 k-point for the optics, 66 empty bands): 20 s on 16 vCPUs (AMD EPYC).", "Together these used 20 vCPU-minutes."]}}